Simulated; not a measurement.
{"formula": "CsHoCdTe3", "space_group": "Cmcm", "property": "point defect", "of": {"defect": "Li on Cd's site"}, "method": {"name": "HSE06 supercell at one k-point, with the atoms held where r²SCAN+rVV10 left them after a search in PBEsol, and corrected for its size", "program": "VASP 6.6.1, with our DFT code for the band gap and the permittivities, and pydefect 0.10.1 for the correction"}, "notes": ["Charges from +1 to −1 were calculated, in a supercell of 48 atoms whose images lie 10.7 Å apart. There, at one mean-value k-point, away from Γ, VASP relaxed nine defect structures with PBEsol, and then, with r²SCAN+rVV10, the best at each charge that the defect held. A relaxation stops, often at its first step in the second functional, once it is predicted to gain under 4 meV more in the first or 8 meV in the second, and that gain is counted. One that runs out of steps may have up to 50 meV left. The size correction (after Kumagai and Oba) uses a static permittivity of 7.3 to 14.3 by axis.", "Only the nearest neighbours are listed, so longer bonds may be left out.", "A shallow level's depth isn't the hybrid's own, since the model takes its mass and permittivity from the study in r²SCAN.", "The remaining notes are on the crystal's structure and ground state.", "Ho is calculated as trivalent, with its 4f electrons held in the core, so their moment and levels are left out. Its PAW file is pslibrary's, regenerated with an added f projector that was set by agreement with VASP.", "The gap in r²SCAN+rVV10 is typically 20 to 30% too narrow, by our tests.", "With spin–orbit coupling a gap in r²SCAN+rVV10 is usually too narrow, so it needn't be nearer the real one than the gap without.", "The ground state's values with spin–orbit coupling are our DFT code's without it, plus the changes that VASP finds in r²SCAN, since our DFT code can't add it with our PAW files that hold 4f electrons in the core."], "caution": "Some of these results are doubtful; see the notes after them.", "values": {"host_band_gap_eV": 2.19, "stable_charges": [0, -1], "transition_levels": [{"charges": "0/-1", "above_valence_band_eV": 0.05, "below_conduction_band_eV": 2.15, "kind": "shallow acceptor"}]}, "structure": {"cell": {"a": 4.476, "b": 16.729, "c": 11.731}, "sites": [["Cs", "4c", 0, 0.2512, 0.25], ["Ho", "4a", 0, 0, 0], ["Cd", "4c", 0, 0.5414, 0.25], ["Te", "4c", 0, 0.936, 0.25], ["Te", "8f", 0, 0.3758, 0.5442]], "relaxed_in": "r²SCAN+rVV10", "starting_structure": "a measured one from the Crystallography Open Database"}, "ground_state": {"method": "r²SCAN+rVV10", "program": "our DFT code", "energy_above_hull_meV_per_atom": 0, "magnetic_order_without_4f_moments": "none"}, "notes_on_the_results": {"notes": ["VASP then ran HSE06 on two of the defect's structures and on the perfect cell, with the atoms held. Those are the states that were stable in r²SCAN or might become so, and the hybrid hasn't tested any other charge. The valence-band top is the perfect cell's highest level, moved by r²SCAN's step from its k-point to the true top, and the gap of 2.2 eV is HSE06's by our DFT code. These values leave out spin–orbit coupling, which narrows the ground state's gap by 0.25 eV. The 4f electrons of Ho are held in the core, so any band edge, level or trapping that they would bring is left out.", "As the Fermi level rises through the gap, the defect's charge goes from 0 to −1. (0/−1) is shallow: no deeper state of its hole was found, and a hydrogen-like model with a calculated band mass of 0.43 free-electron masses binds it by roughly 0.046 eV. No positive state was found to be stable in the gap.", "Counting from the valence-band top, the study from r²SCAN+rVV10's energies, in the same gap, has (0/−1) shallow, about 0.046 eV from the valence-band top by a hydrogen-like model.", "At a charge of −1, it has 4 Te at 2.74 to 2.78 Å, where Cd had 4 Te at 2.78 to 2.85 Å.", "In HSE06 some of the charge is in a band at a charge of 0, so that state is left out.", "These further numbers aren't settled. A state at a charge of 0 isn't counted, since some of the charge is in a band. If it is counted, then by HSE06's own states, at 0 and −1, (0/−1) lies 0.07 eV above the valence-band top. The energy of so spread a hole depends on the cell. At its one k-point, the perfect crystal's highest filled level lies 0.16 eV below the valence-band top, and the hole gains up to 0.07 eV by exchange with itself.", "The remaining notes are on the crystal's structure and ground state.", "The ground state's band edges weren't searched for again with spin–orbit coupling, so its gap with that may be too wide."], "on_the_method": {"known_error": "Only two deep acceptors' levels were checked, which were 0.06 and 0.13 eV deeper than measured."}}, "run_times": {"this_property": ["Our DFT code, r²SCAN single point, 2 runs (12 atoms): 14 s (24 k-points) and 29 s (120 k-points) on 4 vCPUs (Intel Xeon).", "Our DFT code, r²SCAN single point with band energies (12 atoms, 24 k-points, bands at 48 k-points): 6 s on 16 vCPUs (AMD EPYC).", "Our DFT code, r²SCAN single point with band energies, 2 runs (12 atoms): 20 s (24 k-points, bands at 8 k-points) and 31 s (81 k-points, bands at 4 k-points) on 4 vCPUs (Intel Xeon).", "Our DFT code, HSE06 single point with band energies (12 atoms, 24 k-points, bands at 1 k-point): 2.5 min on 16 vCPUs (AMD EPYC).", "Our DFT code, r²SCAN DFPT Γ-point phonons, permittivity and Born charges with their ground state (12 atoms, 48 k-points, 256-point k-mesh for the field's response in a reduced basis): 9.7 min on 16 vCPUs (AMD EPYC).", "pydefect, finite-size charge corrections, 10 runs: 2 to 4 s each on 4 vCPUs (AMD EPYC), summing to 22 s.", "Its runs, timed or not, include those on the perfect crystal, and the semilocal search for the defect's structures."]}}